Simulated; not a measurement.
{"material": "GaN with Zn on 6.25% of the cation sites and Mo on 2.08% of the cation sites, stress-free", "series": ["GaN with 3n Zn on cation sites and n Mo on cation sites, in a cell of 48 formula units, stress-free: the number n changes"], "method": "Plane-wave PAW DFT in our DFT code, with static nuclei, in a neutral periodic cell of 48 formula units, Ga44Zn3MoN48. Structures were searched with the learned potential PET-MAD, which also proposed the steps, and relaxed on r²SCAN+rVV10's forces at the k-point (¼, ¼, ¼). Values in r²SCAN, PBEsol and LDA are each relaxed again in that functional, on its own lattice, and HSE06's are single points on the r²SCAN+rVV10 structures. Energies, gaps and charges are taken on four k-points that include Γ, after a search for lower electronic states, which also tries spin in the main method, and in the others if the gap is narrow. A gap is between the last filled and the first empty level there, a defect's included. The smooth cutoff is centred at 570 eV, or 510 eV in HSE06. The cell's size and c/a are free, and it keeps its hexagonal or cubic shape. The cations are in one fixed quasi-random arrangement. Coordinations are Hoppe's effective ones, with their weighted bond lengths. The layered structure is the wurtzite's own cell, relaxed with each column's mean buckling held at zero, so it needn't be a minimum. Rock salt and zinc blende have a quasi-random arrangement of their own. Two cells' levels are lined up by the mean electrostatic potential at their N atoms. There is no vibrational, surface or interface energy.", "known_errors": ["The checks against measurements give mean differences, for r²SCAN+rVV10 unless another method is named. Our marks were set beforehand. A value's is in brackets, and changes between compositions or stresses have to be within 50% of their size, with 80% going the right way.", "The lattice constant a, against AlScN and GaScN films: 0.8% off on 13 values (mark 1%); the changes are 31% off; 9 of 9 go the right way. This met our marks.", "The ratio c/a, against AlScN, AlBN, GaScN and ZnMgO films: 0.9% off on 20 values (mark 1.5%); the changes are 33% off; 12 of 12 go the right way. This met our marks.", "The HSE06 gap, against AlScN, AlBN, AlYN and ZnMgO films: 12% off on 13 values (mark 10%); the changes are 39% off; 7 of 8 go the right way. This missed our marks.", "The dopant's share past which rock salt is lower than wurtzite, against where it first appears in films: 33% off on 4 values (mark 25%). This missed our marks. It's 49% against 35 to 40% in AlScN, 37% against 58% in ZnMgO, and 19% against 30% in AlCrN.", "Other dopants weren't checked, nor the effects of vacancies or strain.", "VASP's r²SCAN+rVV10 differs by 1% on 7 energies (of 339 meV per formula unit on average).", "In undoped crystals, on 33 energies (of 350 meV per formula unit on average), the differences from the RPA are 3% for r²SCAN+rVV10, 5% for r²SCAN, 9% for PBEsol, 6% for LDA and 4% for HSE06.", "A doped cell's stress-free phases are searched twice, the second time harder. So a lower form may remain.", "Another quasi-random arrangement of the dopants changed 36 energies between phases by 5% on average, and 27 meV per formula unit at most."], "energy_over_the_wurtzite_phase_meV_per_formula_unit": {"layered hexagonal (held flat)": {"r²SCAN+rVV10": 428.4, "r²SCAN": 434.4, "PBEsol": 407.2, "LDA": 423.0, "HSE06": 429.7, "methods_agree_on_the_sign": "yes"}, "rock salt": {"r²SCAN+rVV10": 819.2, "r²SCAN": 874.5, "PBEsol": 790.0, "LDA": 807.2, "HSE06": 883.3, "methods_agree_on_the_sign": "yes"}, "zinc blende": {"r²SCAN+rVV10": 2.7, "r²SCAN": 3.2, "PBEsol": 1.0, "LDA": -0.3, "HSE06": 7.9, "methods_agree_on_the_sign": "too close to tell"}}, "lowest_of_these": {"r²SCAN+rVV10": "wurtzite", "r²SCAN": "wurtzite", "PBEsol": "wurtzite or zinc blende (within 2 meV)", "LDA": "zinc blende or wurtzite (within 2 meV)", "HSE06": "wurtzite"}, "changes": {"from": "GaN, stress-free", "the layered hexagonal (held flat) phase's energy over the wurtzite phase's, in meV per formula unit": {"r²SCAN+rVV10": -61.8, "r²SCAN": -61.0, "PBEsol": -60.9, "LDA": -64.0, "HSE06": -60.0, "methods_agree_on_the_sign": "yes"}, "the rock salt phase's energy over the wurtzite phase's, in meV per formula unit": {"r²SCAN+rVV10": -72.1, "r²SCAN": -72.6, "PBEsol": -70.5, "LDA": -73.4, "HSE06": -71.8, "methods_agree_on_the_sign": "yes"}, "the zinc blende phase's energy over the wurtzite phase's, in meV per formula unit": {"r²SCAN+rVV10": -11.0, "r²SCAN": -10.8, "PBEsol": -10.6, "LDA": -11.1, "HSE06": -11.0, "methods_agree_on_the_sign": "yes"}, "the wurtzite phase's gap, in eV": {"r²SCAN+rVV10": -1.29, "r²SCAN": -1.26, "PBEsol": -1.0, "LDA": -1.31, "HSE06": -1.41, "methods_agree_on_the_sign": "yes"}, "the wurtzite phase's last filled and first empty levels, in eV": {"HSE06": [0.39, -1.02]}}, "phases": {"wurtzite": {"search": "PET-MAD relaxed 51 starts, of which 51 kept this phase, and r²SCAN+rVV10 refined 2.", "r²SCAN+rVV10": {"a_A": 3.188, "c_A": 5.183, "c_over_a": 1.626, "mean_u": 0.3776, "least_and_most_buckling_of_a_column_A": [0.53, 0.67], "volume_per_cation_site_A3": 22.82, "by_element": {"Ga": {"coordination": 4.0, "bond_A": 1.943, "bader_charge_e": 1.67}, "Zn": {"coordination": 3.9, "bond_A": 2.013, "bader_charge_e": 1.12}, "Mo": {"coordination": 4.0, "bond_A": 1.872, "bader_charge_e": 2.26}, "N": {"coordination": 3.9, "bond_A": 1.946, "bader_charge_e": -1.64}}}, "r²SCAN": {"a_A": 3.195, "c_A": 5.195}, "PBEsol": {"a_A": 3.193, "c_A": 5.193}, "LDA": {"a_A": 3.163, "c_A": 5.147}, "gap_eV": {"r²SCAN+rVV10": 1.08, "r²SCAN": 1.1, "PBEsol": 0.89, "LDA": 0.82, "HSE06": 1.85}}, "layered hexagonal (held flat)": {"r²SCAN+rVV10": {"a_A": 3.307, "c_A": 4.719, "c_over_a": 1.427, "mean_u": 0.5, "least_and_most_buckling_of_a_column_A": [0.0, 0.0], "volume_per_cation_site_A3": 22.35, "by_element": {"Ga": {"coordination": 3.5, "bond_A": 1.938, "bader_charge_e": 1.7}, "Zn": {"coordination": 3.3, "bond_A": 1.987, "bader_charge_e": 1.14}, "Mo": {"coordination": 3.7, "bond_A": 1.882, "bader_charge_e": 2.28}, "N": {"coordination": 3.5, "bond_A": 1.939, "bader_charge_e": -1.68}}}, "r²SCAN": {"a_A": 3.308, "c_A": 4.761}, "PBEsol": {"a_A": 3.312, "c_A": 4.739}, "LDA": {"a_A": 3.283, "c_A": 4.689}, "gap_eV": {"r²SCAN+rVV10": 1.25, "r²SCAN": 1.25, "PBEsol": 1.06, "LDA": 1.06, "HSE06": 1.97}, "last_filled_and_first_empty_levels'_shifts_from_the_wurtzite_phase_eV": {"HSE06": [0.22, 0.35]}}, "rock salt": {"search": "PET-MAD relaxed 51 starts, of which 51 kept this phase, and r²SCAN+rVV10 refined 2.", "r²SCAN+rVV10": {"a_A": 4.224, "volume_per_cation_site_A3": 18.84, "by_element": {"Ga": {"coordination": 5.9, "bond_A": 2.104, "bader_charge_e": 1.76}, "Zn": {"coordination": 5.9, "bond_A": 2.179, "bader_charge_e": 1.22}, "Mo": {"coordination": 4.7, "bond_A": 1.974, "bader_charge_e": 2.33}, "N": {"coordination": 5.9, "bond_A": 2.106, "bader_charge_e": -1.74}}}, "r²SCAN": {"a_A": 4.234}, "PBEsol": {"a_A": 4.234}, "LDA": {"a_A": 4.195}, "gap_eV": {"r²SCAN+rVV10": 1.11, "r²SCAN": 1.09, "PBEsol": 0.53, "LDA": 0.54, "HSE06": 1.91}, "last_filled_and_first_empty_levels'_shifts_from_the_wurtzite_phase_eV": {"HSE06": [-0.09, -0.03]}}, "zinc blende": {"search": "PET-MAD relaxed 51 starts, of which 51 kept this phase, and r²SCAN+rVV10 refined 2.", "r²SCAN+rVV10": {"a_A": 4.501, "volume_per_cation_site_A3": 22.8, "by_element": {"Ga": {"coordination": 4.0, "bond_A": 1.943, "bader_charge_e": 1.65}, "Zn": {"coordination": 3.8, "bond_A": 2.01, "bader_charge_e": 1.1}, "Mo": {"coordination": 4.0, "bond_A": 1.867, "bader_charge_e": 2.25}, "N": {"coordination": 4.0, "bond_A": 1.946, "bader_charge_e": -1.63}}}, "r²SCAN": {"a_A": 4.512}, "PBEsol": {"a_A": 4.509}, "LDA": {"a_A": 4.467}, "gap_eV": {"r²SCAN+rVV10": 1.41, "r²SCAN": 1.43, "PBEsol": 1.21, "LDA": 1.15, "HSE06": 2.2}, "last_filled_and_first_empty_levels'_shifts_from_the_wurtzite_phase_eV": {"HSE06": [-0.11, 0.23]}}}, "r²SCAN+rVV10_structure_of_the_wurtzite_phase": {"cell_A": [[9.565, 0.0, 0.0], [0.0, 11.045, 0.0], [0.0, 0.0, 10.367]], "fractional_positions": {"Ga": "0.9999 0.9996 0.0014; 0.1657 0.2494 0.0025; 0.0007 0.1655 0.2511; 0.1654 0.4162 0.2523; 0.0009 0.9984 0.4983; 0.1669 0.2503 0.4976; 0.0002 0.1646 0.7497; 0.1602 0.4135 0.7521; 0.0000 0.5016 0.0022; 0.1653 0.7508 0.0023; 0.9989 0.6680 0.2505; 0.1662 0.9158 0.2516; 0.0006 0.5007 0.4974; 0.1671 0.7514 0.4969; 0.0005 0.6679 0.7507; 0.1670 0.9170 0.7498; 0.3330 0.9980 0.0016; 0.4999 0.2423 0.0038; 0.3314 0.1654 0.2516; 0.5011 0.4165 0.2498; 0.4991 0.2487 0.4886; 0.3255 0.1612 0.7522; 0.3267 0.5041 0.0039; 0.5001 0.7511 0.0035; 0.3348 0.6694 0.2517; 0.4997 0.9154 0.2516; 0.5001 0.7516 0.4974; 0.3330 0.6753 0.7519; 0.4986 0.9188 0.7506; 0.6672 0.9979 0.0018; 0.8344 0.2493 0.0024; 0.6677 0.1652 0.2500; 0.8330 0.4162 0.2497; 0.6659 0.9975 0.4978; 0.8340 0.2493 0.4980; 0.6731 0.1623 0.7518; 0.8398 0.4137 0.7520; 0.6743 0.5043 0.0046; 0.8349 0.7514 0.0029; 0.8340 0.9157 0.2505; 0.6676 0.5015 0.4886; 0.8333 0.7501 0.4982; 0.6669 0.6753 0.7513; 0.8343 0.9171 0.7499", "Zn": "0.3331 0.9983 0.4988; 0.3321 0.5013 0.4878; 0.6663 0.6685 0.2516", "Mo": "0.4997 0.4163 0.7477", "N": "0.0003 0.0010 0.1880; 0.1660 0.2503 0.1885; 0.9994 0.1658 0.4393; 0.1602 0.4144 0.4382; 0.0000 0.9997 0.6883; 0.1662 0.2504 0.6885; 0.9998 0.1669 0.9378; 0.1662 0.4166 0.9388; 0.9996 0.4999 0.1886; 0.1665 0.7489 0.1882; 0.9993 0.6659 0.4391; 0.1601 0.9144 0.4363; 0.9999 0.5007 0.6882; 0.1663 0.7493 0.6878; 0.0001 0.6663 0.9379; 0.1658 0.9162 0.9388; 0.3325 0.0006 0.1885; 0.4996 0.2489 0.1881; 0.3325 0.1721 0.4372; 0.5061 0.4142 0.4381; 0.3331 0.9999 0.6948; 0.4992 0.2539 0.6919; 0.3327 0.1673 0.9392; 0.4998 0.4158 0.9297; 0.3336 0.4993 0.1887; 0.4948 0.7527 0.1862; 0.3335 0.6724 0.4382; 0.5059 0.9148 0.4366; 0.3394 0.4971 0.7008; 0.4996 0.7513 0.6893; 0.3330 0.6667 0.9381; 0.5007 0.9170 0.9388; 0.6672 0.0002 0.1882; 0.8343 0.2489 0.1893; 0.6676 0.1656 0.4394; 0.8336 0.4159 0.4396; 0.6665 0.0002 0.6881; 0.8333 0.2501 0.6880; 0.6671 0.1668 0.9382; 0.8341 0.4162 0.9379; 0.6666 0.4936 0.1860; 0.8388 0.7529 0.1868; 0.6673 0.6664 0.4479; 0.8335 0.9167 0.4390; 0.6621 0.4977 0.6935; 0.8345 0.7502 0.6890; 0.6669 0.6669 0.9378; 0.8334 0.9173 0.9374"}}, "run_times": ["one phase's search with PET-MAD, and its r²SCAN+rVV10 relaxations in our DFT code, 6 runs (96 atoms): 148 to 280 s each on 8 vCPUs (AMD EPYC, AMD EPYC 9755, Intel Xeon).", "one route's r²SCAN+rVV10 relaxations and elastic bands in our DFT code, with starts and steps from PET-MAD (96 atoms): 774 s on 8 vCPUs (Intel Xeon).", "r²SCAN+rVV10 single points in our DFT code, with a search for lower electronic states and Bader charges (96 atoms): 1,171 s on 8 vCPUs (AMD EPYC).", "the phases, bands and saddle relaxed again in r²SCAN, in our DFT code, with steps from PET-MAD (96 atoms): 817 s on 8 vCPUs (Intel Xeon).", "r²SCAN single points in our DFT code, with a search for lower electronic states (96 atoms): 377 s on 8 vCPUs (Intel Xeon).", "the phases, bands and saddle relaxed again in PBEsol, in our DFT code, with steps from PET-MAD (96 atoms): 472 s on 8 vCPUs (AMD EPYC).", "PBEsol single points in our DFT code, with a search for lower electronic states (96 atoms): 184 s on 8 vCPUs (AMD EPYC).", "the phases, bands and saddle relaxed again in LDA, in our DFT code, with steps from PET-MAD (96 atoms): 663 s on 8 vCPUs (AMD EPYC).", "LDA single points in our DFT code, with a search for lower electronic states (96 atoms): 263 s on 8 vCPUs (Intel Xeon).", "HSE06 single points in our DFT code, with a search for lower electronic states (96 atoms): 151 s on one H100."]}